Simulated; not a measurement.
{"formula": "Mn13Si3", "space_group": "P4mm", "property": "relaxed structure and formation energy", "method": {"name": "r²SCAN", "program": "dft", "known_error": "On magnetic metals in our tests, it missed measured formation enthalpies by 0.08 eV per atom and volumes by 2% on average. Its competing phases and elements may have used one too. Put on one zero, their energies agreed within 0.13 meV per atom in nine of ten, but about one magnetic run in fifty ended in another state."}, "notes": ["A learned potential took the relaxation's first steps, and DFT finished it. No distortion of lower symmetry was looked for, except any that an order of spins or orbitals brings, so the crystal may be unstable against one.", "The hull is built from a list of measured and predicted phases of these elements, in the same method. Most of those were relaxed by a learned potential and then loosely by DFT, which in a few left the potential's cell as it was.", "In our tests the cohesive energies of 22 transition metals missed by 0.4 eV per atom on average, and a compound carries its elements' errors in proportion.", "The states at the Fermi level are averaged over about 0.1 eV.", "A label such as Mn1 counts that element's sites, in the structure's order.", "The formation energy is relative to antiferromagnetic δ-Mn (lower in r²SCAN than its usual form) and diamond Si.", "Our list of phases has no other structure of this formula, so none was compared.", "r²SCAN can give a metal moments that are too large, or that the real one lacks, and can choose the wrong order.", "r²SCAN's large moments on Mn made several metals' volumes over 5% too large in our tests."], "caution": "Some of these results are doubtful; see the notes after them.", "structure": {"cell": {"a": 5.304, "c": 7.131}, "sites": [["Mn", "1a", 0, 0, 0], ["Mn", "1a", 0, 0, 0.4734], ["Mn", "1b", 0.5, 0.5, 0.5038], ["Mn", "2c", 0.5, 0, 0.9878], ["Mn", "4d", 0.2473, 0.2473, 0.7359], ["Mn", "4d", 0.2571, 0.2571, 0.2426], ["Si", "1b", 0.5, 0.5, 0.9826], ["Si", "2c", 0.5, 0, 0.4899]], "relaxed_in": "r²SCAN", "before_relaxation": {"source": "a calculated one, made by putting other elements into a structure from the Materials Project or the Crystallography Open Database and relaxing it with the learned potential PET-OMat", "space_group": "Pm-3m", "cell": {"a": 5.628}, "sites": [["Mn", "1a", 0, 0, 0], ["Mn", "1b", 0.5, 0.5, 0.5], ["Mn", "3c", 0, 0.5, 0.5], ["Mn", "8g", 0.2501, 0.2501, 0.2501], ["Si", "3d", 0.5, 0, 0]]}}, "values": {"formation_energy_eV_per_atom": -0.153, "energy_above_hull_meV_per_atom": 60, "cohesive_energy_eV_per_atom": 3.65, "band_gap_eV": 0.0, "states_at_fermi_level_per_eV_per_atom": 0.61, "unenhanced_sommerfeld_coefficient_mJ_per_K2_per_mol_of_atoms": 1.43, "density_g_per_cm3": 6.61, "volume_Å3_per_atom": 12.54, "magnetic_order": "antiferromagnetic", "kind_of_order_is_decided_in_this_method": false, "net_moment_μB_per_formula_unit": 0.0, "dimensions_of_bonding": 3, "is_polar": true, "nearest_neighbours_Å": {"Mn–Mn": 2.52, "Mn–Si": 2.57}, "neighbours": {"Mn1": "12 Mn (4 at 2.59, 4 at 2.64 and 4 at 2.65 Å) [cuboctahedron]", "Mn2 and Mn3": "8 Mn at 2.52 to 2.64 Å and 4 Si at 2.65 Å [cuboctahedron]", "Mn4": "10 Mn (4 at 2.60, 4 at 2.61 and 2 at 2.65 Å) and 2 Si at 2.65 Å [cuboctahedron]", "Mn5 and Mn6": "9 Mn at 2.52 to 2.73 Å and 3 Si at 2.57 to 2.60 Å [cuboctahedron]", "Si1 and Si2": "12 Mn at 2.57 to 2.65 Å [cuboctahedron]"}, "shortest_distances_of_other_pairs_Å": {"Si–Si": 3.75}, "lowest_mixture_of_other_formulas": [{"formula": "Mn3Si", "space_group": "I4/mmm", "share_of_atoms": 0.75, "formation_energy_eV_per_atom": -0.283, "structure_is_from": "our own calculations"}, {"formula": "Mn", "share_of_atoms": 0.25}], "energy_above_that_mixture_meV_per_atom": 60}, "notes_on_the_results": {"notes": ["The crystal's relaxation began in space group Pm-3m with 16 atoms in the primitive cell, and didn't keep that symmetry.", "The magnetic order is undecided, since the lowest states are too close to rank with confidence."]}, "run_times": {"relaxation_and_ground_state": ["The learned potential PET-OMat, first guess at the structure, which DFT may not use (16 atoms): 7 s on 4 vCPUs (Intel Xeon).", "r²SCAN single point, 5 runs (16 atoms, spin-polarised): from 81 s to 7.1 min (both of those: 256 k-points, light settings) on 4 vCPUs, summing to 19 min.", "r²SCAN single point (16 atoms, 256 k-points, spin-polarised, light settings): 84 s on 16 vCPUs (AMD EPYC).", "r²SCAN relaxation, 5 runs (spin-polarised): from 24 s (16 atoms, 192 k-points, 4 steps) to 5.0 min (32 atoms, 5×5×5 k-mesh, 12 steps) on 16 vCPUs, summing to 8.9 min.", "r²SCAN relaxation, 5 runs (16 atoms, 256 k-points, spin-polarised): from 46 s (6 steps) to 7.6 min (19 steps) on 4 vCPUs, summing to 13 min.", "r²SCAN relaxation, 4 runs (spin-polarised): from 4 s (32 atoms, 100 k-points, 2 steps) to 9 s (16 atoms, 256 k-points, 14 steps) on one H100 GPU, summing to 26 s.", "r²SCAN single point, 20 runs (spin-polarised): from 6 s to 54 s (both of those: 16 atoms, 256 k-points, light settings) on 16 vCPUs, summing to 7.7 min.", "r²SCAN single point, 50 runs (spin-polarised): from 9 s to 2.2 min (both of those: 16 atoms, 256 k-points, light settings) on 4 vCPUs, summing to 32 min.", "r²SCAN single point with band energies (32 atoms, 256 k-points, bands at 78 k-points, spin-polarised): 6 s on one H100 GPU.", "Together these used 9.1 vCPU-hours and 32 s of an H100."]}}